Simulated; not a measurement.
{"case": "S in place of As at the interface of TiN(001) on In₀.₅Ga₀.₅As(001)", "method": "The results below are calculated by density functional theory, and not measured. Each follows the name of its functional. The learned potential PET-MAD relaxed 76 starting structures. From its lowest, undistorted sites and displacements of the best, r²SCAN in our DFT code (PAW, 500 eV, Gaussian smearing of 0.1 eV) relaxed 17 to 0.02 eV/Å on a shifted 3×3 k-mesh, and gave the listed sites' values on 5×5. The slab has a dipole correction. Its two ends are held, at the distance that PET-MAD's relaxation or else the clean cell gave, unless r²SCAN's stress across it was over 0.3 GPa and so reset that. HSE06, also in our DFT code, ran on the whole cell at r²SCAN's structures. Its value is its difference from r²SCAN on 2×2, added to r²SCAN's. Taking that on 2×2 with another shift instead moves the energies and shifts that are given by up to 0.12 eV. For 3 of HSE06's sites our DFT code warned that a state with a gap or unpaired electrons might lie lower, which wasn't pursued. Band edges are the bulk crystal's in the same functional, placed in the cell by the potential at its atoms. For the lower density, only each region's lowest site, and any undistorted rival of a distorted one, were relaxed again by r²SCAN in a wider cell, with spin where they had it and values on 3×3. The meshes leave a change of under about 0.03 eV between the densities unresolved. A site has spin only where a moment is given. Nothing has spin–orbit coupling.", "check_against_measurements": "Too few measurements were found to check this method on compounds: r²SCAN missed 5 measured shifts of the barrier, all but one by hydrogen at an unknown density, by 0.06 eV (root mean square), against 0.14 eV for guessing no change. At contacts on Si and Ge the same method failed its checks of both segregation energies and shifts. No measurement tested a segregation or partition energy at a contact on a compound, which site is lowest, the barriers themselves, or any value in HSE06 or at the lower density.", "numerical_checks": "In 24 cases at contacts, r²SCAN single points in VASP came within 0.08 eV of our DFT code's for one segregation energy each and any shift, and a finer k-mesh moved those by up to 0.04 eV. A longer search found no lower site for that energy but for a form of Se in Si that only a dense sheet can take. A slab thinner by a fifth moved four dopants' energies at one contact by up to 0.07 eV from the semiconductor's interior and 0.13 eV from the metal's.", "limits": "This is one ordered interface at 0 K, with one dopant atom in each cell. It has no steps, dislocations, vacancies, clusters or second phases, which can dominate a real sample, and nothing tests whether so much of the dopant would dissolve.", "interface": "Calculated figures here are r²SCAN's, unless another method is named. TiN (rock salt, space group Fm-3m, with a = 4.23 Å before straining) is laid with its (001) face on In₀.₅Ga₀.₅As(001), and its [0 1 0] direction along the semiconductor's [1 1 0]. The semiconductor has r²SCAN's own lattice, and the contact is strained to fit it, by −1.5% both along that direction and across it, with a shear strain of 0.4%. That leaves it under a mean compression of 7.6 GPa, which a relaxed film lacks. That stress raises a dopant's energy inside the contact by about 0.24 eV for each 5 Å³ that it adds, and does the opposite for one that shrinks the crystal. This orientation was picked because it fits a small cell, and needn't be the one in which a real film grows. The InGaAs is an ordered stand-in for the random alloy, with In and Ga in alternate (010) planes, so that every As has two of each. The In₀.₅Ga₀.₅As ends in a plane of 4 As, with 2 bonds between those atoms. The next plane has 8 Ti and 8 N, and the one over it 8 Ti and 8 N. The bonds from the semiconductor to the contact, up to 1.2 times the sum of the covalent radii, are 4 As–Ti of 2.78 to 2.81 Å. The slab has 29 Å of the semiconductor under 15 Å of the contact. The contact's far face is held on the strained crystal's sites, and is bare. Hydrogen closes 6 of the 8 bonds of the semiconductor's far face, and lone pairs fill the rest. In r²SCAN the Fermi level lies 0.24 eV inside the bulk's conduction band. The bands stay nearly flat in this thin slab, while in a thick crystal electrons would fill that band and bend it. The learned potential PET-MAD searched over where each crystal ends and how the two lie, and r²SCAN relaxed 3 of its lowest structures. The lowest of those was taken, with chemical potentials in the middle of their range. Short anneals with that potential then found no lower arrangement of the same atoms. The search may have missed a lower structure, and kept only abrupt ones, so any mixing or further reaction of the two crystals is left out. The structure wasn't compared with a measured one.", "definitions": "The segregation energy is that of the cell with S on the lowest site found at the interface, less that with it on the lowest found in one side's interior, both in place of As. It is negative where the dopant prefers the interface, which reaches from about 4.7 Å under the boundary to 4.5 Å over it. The boundary is the height at which In₀.₅Ga₀.₅As, below, meets TiN. The energies in sites count from that lowest site at the interface. Every cell is neutral and has one dopant, so in an interior too the dopants form a sheet. Its carriers can pass to the other side, 1 to 2 nm away, so that reference isn't a bulk crystal's at a set Fermi level. The shift is the doped cell's barrier for electrons less the clean cell's, from the electrostatic potential at the deep atoms of each side, so that it includes any band bending in the first 1 to 2 nm. The barrier for holes changes by as much the other way. A barrier lies between the Fermi level and a band edge of bulk In₀.₅Ga₀.₅As, and is negative where the Fermi level is in that band. It wasn't tried in place of Ga, In, Ti or N or as an interstitial, where it may lie lower.", "warnings": ["HSE06 had a coarse k-mesh here, on which other contacts' shifts were up to about 0.1 eV off.", "Some of these results are doubtful; see the notes after them."], "dopant_density_in_1e14_per_cm2": 1.44, "segregation_energy_eV": {"from the interior of In₀.₅Ga₀.₅As": {"r2SCAN": -1.23, "HSE06": -1.29}}, "electron_barrier_shift_eV": {"r2SCAN": 0.17, "HSE06": 0.21}, "lowest_site_at_the_interface": {"relaxed_in": "r2SCAN", "place": "the first atomic layer of In₀.₅Ga₀.₅As", "sort": "in place of As", "height_over_the_boundary_A": -1.3, "neighbours": "1 Ga at 2.38 Å, 1 Ti at 2.54 Å and 1 In at 2.57 Å", "replaces_atom": 78, "moved_off_that_site_A": 0.9, "largest_move_of_another_atom_A": 0.8}, "barriers_eV": {"r2SCAN": {"clean": {"for electrons": -0.29, "for holes": 0.58}, "doped": {"for electrons": -0.12, "for holes": 0.41}}, "HSE06": {"clean": {"for electrons": -0.26, "for holes": 0.89}, "doped": {"for electrons": -0.05, "for holes": 0.68}}}, "at_a_lower_density_in_r2SCAN": {"dopant_density_in_1e14_per_cm2": 0.72, "segregation_energy_eV": {"from the interior of In₀.₅Ga₀.₅As": -1.14}, "electron_barrier_shift_eV": 0.15, "neighbours_at_the_interface": "1 Ga at 2.36 Å, 1 In at 2.55 Å and 1 Ti at 2.58 Å"}, "sites": [{"relaxed_in": "r2SCAN", "place": "the interior of In₀.₅Ga₀.₅As", "sort": "in place of As", "height_over_the_boundary_A": -16.0, "neighbours": "2 Ga at 2.50 to 2.51 Å and 2 In at 2.63 to 2.64 Å", "replaces_atom": 40, "counts_as_the_interface": false, "energy_eV": {"r2SCAN": 1.23, "HSE06": 1.29}, "raises_the_upper_ends_levels_against_the_lowers_by_eV": {"r2SCAN": 0.55}}, {"relaxed_in": "r2SCAN", "place": "the seventh atomic layer of In₀.₅Ga₀.₅As", "sort": "in place of As", "height_over_the_boundary_A": -10.2, "neighbours": "2 Ga at 2.49 to 2.51 Å and 2 In at 2.63 to 2.64 Å", "replaces_atom": 48, "counts_as_the_interface": false, "energy_eV": {"r2SCAN": 1.09}, "raises_the_upper_ends_levels_against_the_lowers_by_eV": {"r2SCAN": 0.46}}, {"relaxed_in": "r2SCAN", "place": "the third atomic layer of In₀.₅Ga₀.₅As", "sort": "in place of As", "height_over_the_boundary_A": -4.5, "neighbours": "2 Ga at 2.43 to 2.47 Å and 2 In at 2.60 to 2.69 Å", "replaces_atom": 74, "counts_as_the_interface": true, "energy_eV": {"r2SCAN": 0.68, "HSE06": 0.71}, "electron_barrier_shift_eV": {"r2SCAN": -0.34, "HSE06": -0.37}}, {"relaxed_in": "r2SCAN", "place": "the third atomic layer of In₀.₅Ga₀.₅As", "sort": "in place of As", "height_over_the_boundary_A": -4.1, "neighbours": "2 Ga at 2.51 to 2.68 Å and 2 In at 2.67 to 2.69 Å", "replaces_atom": 76, "counts_as_the_interface": true, "energy_eV": {"r2SCAN": 1.24}, "electron_barrier_shift_eV": {"r2SCAN": -0.23}}, {"relaxed_in": "r2SCAN", "place": "the first atomic layer of In₀.₅Ga₀.₅As", "sort": "in place of As", "height_over_the_boundary_A": -1.3, "neighbours": "1 Ga at 2.37 Å, 1 Ti at 2.55 Å and 1 In at 2.57 Å", "replaces_atom": 88, "moved_off_that_site_A": 0.8, "largest_move_of_another_atom_A": 0.6, "counts_as_the_interface": true, "energy_eV": {"r2SCAN": 0.34}, "electron_barrier_shift_eV": {"r2SCAN": 0.12}}, {"relaxed_in": "r2SCAN", "place": "the first atomic layer of In₀.₅Ga₀.₅As", "sort": "in place of As", "height_over_the_boundary_A": -1.3, "neighbours": "1 Ga at 2.38 Å, 1 Ti at 2.54 Å and 1 In at 2.57 Å", "replaces_atom": 78, "moved_off_that_site_A": 0.9, "largest_move_of_another_atom_A": 0.8, "counts_as_the_interface": true, "energy_eV": {"r2SCAN": 0.0, "HSE06": 0.0}, "electron_barrier_shift_eV": {"r2SCAN": 0.17, "HSE06": 0.21}}], "change_in_an_electrons_potential_energy": {"about": "In r²SCAN, with the dopant on that lowest site: the median over the other atoms in slices of 4 Å, against the deep atoms of In₀.₅Ga₀.₅As.", "height_over_the_boundary_A": [-30, -26, -22, -18, -14, -10, -6, -3, 2, 7, 10, 13, 16], "eV": [0.0, 0.0, 0.0, 0.0, 0.0, 0.0, -0.02, 0.02, -0.17, -0.17, -0.17, -0.17, -0.17]}, "structures": {"about": "Cartesian positions in Å, both relaxed in r²SCAN. The doped one has the lowest site at the interface, and began from PET-MAD's relaxed structure. Atoms count from 1.", "cell": [[5.8729, 5.9222, 0.0], [-5.8729, 5.9222, 0.0], [0.0, 0.0, 65.7324]], "boundary_z": 40.46, "held_atoms": [1, 2, 3, 5, 15, 16, 17, 19, 29, 30, 31, 32, 33, 34, 145, 146, 147, 148, 155, 156, 157, 158, 165, 166, 167, 168, 175, 176, 177, 178, 185, 186, 187, 188, 195, 196, 197, 198, 205, 206, 207, 208, 215, 216, 217, 218], "clean": ["As -1.790 4.450 9.630", "As -4.232 7.402 10.061", "Ga 3.041 5.800 11.385", "As 1.421 4.546 12.761", "In -0.166 3.129 11.199", "As -1.401 7.288 12.746", "Ga -5.851 5.936 14.253", "As 4.384 4.557 15.666", "In -2.946 8.852 14.189", "As 1.488 7.284 15.711", "Ga -2.927 5.911 17.165", "As -4.407 4.554 18.622", "In -0.008 8.893 17.142", "As 4.415 7.282 18.626", "As 4.080 4.446 9.630", "As 1.642 7.404 10.060", "Ga -2.832 5.800 11.387", "As -4.452 4.545 12.762", "In -0.167 9.051 11.200", "As 4.471 7.288 12.744", "Ga 0.023 5.935 14.254", "As -1.487 4.555 15.666", "In 2.928 8.851 14.189", "As -4.387 7.285 15.711", "Ga 2.946 5.911 17.170", "As 1.465 4.554 18.628", "In -0.009 2.971 17.146", "As -1.458 7.282 18.620", "H -0.756 5.536 9.392", "H -3.301 8.143 9.139", "H -4.896 6.559 9.008", "H 5.113 5.532 9.387", "H 2.575 8.150 9.145", "H 0.983 6.566 9.000", "Ga 0.003 5.923 20.096", "As -1.471 4.559 21.559", "In 2.936 8.878 20.089", "As -4.396 7.278 21.566", "Ga 2.941 5.917 23.021", "As 1.473 4.555 24.486", "In 0.002 2.959 23.020", "As -1.463 7.281 24.512", "Ga 5.866 5.928 25.967", "As 4.393 4.570 27.439", "In 2.932 2.965 25.968", "As 1.487 7.266 27.439", "Ga -2.932 5.918 28.858", "As -4.389 4.551 30.315", "In 0.004 8.880 28.866", "As 4.413 7.277 30.432", "Ga -0.048 5.965 31.835", "In -2.965 2.989 31.849", "Ga -5.865 5.919 20.096", "As 4.409 4.552 21.557", "In -2.934 8.874 20.089", "As 1.469 7.284 21.564", "Ga -2.932 5.917 23.042", "As -4.403 4.555 24.512", "In 0.002 8.881 23.038", "As 4.407 7.281 24.485", "Ga 0.015 5.910 25.967", "As -1.447 4.540 27.433", "In 2.948 8.870 25.968", "As -4.418 7.296 27.434", "Ga 2.940 5.918 28.947", "As 1.468 4.559 30.432", "In 0.004 2.957 28.948", "As -1.476 7.286 30.315", "Ga -5.816 5.872 31.835", "In -2.899 8.848 31.849", "As -1.523 4.620 33.316", "As -4.341 7.217 33.316", "Ga 2.941 5.919 34.579", "As 1.567 4.490 35.988", "In 0.004 2.958 34.610", "As -1.420 7.214 36.494", "Ga -0.234 0.237 37.658", "As 3.912 5.074 39.121", "In 2.867 3.040 37.737", "As 1.971 6.764 39.122", "As -1.385 10.414 33.303", "As 1.393 7.345 33.304", "Ga -2.932 5.919 34.936", "As -4.444 4.623 36.494", "In 0.004 8.880 34.971", "As 4.315 7.348 35.988", "Ga 0.244 5.679 37.658", "As -0.820 3.924 39.094", "In 3.015 8.798 37.737", "As 0.830 1.992 39.094", "Ti -1.435 4.424 41.794", "N 2.943 5.920 41.914", "Ti -2.934 2.962 43.940", "N 1.474 4.440 43.949", "Ti 1.471 7.404 46.086", "N 0.006 2.959 46.102", "Ti -1.462 1.480 41.945", "N -2.934 8.885 41.802", "Ti 2.943 5.920 43.961", "N -4.397 7.400 43.930", "Ti 1.475 4.439 46.045", "N -5.866 5.920 46.092", "Ti 1.447 1.494 41.794", "N 0.006 8.881 41.759", "Ti -5.861 5.915 43.945", "N -1.463 7.402 43.918", "Ti -1.458 10.358 46.086", "N -2.930 5.920 46.082", "Ti -4.394 4.434 41.916", "N 0.006 5.920 41.825", "Ti 0.006 8.881 43.929", "N -1.463 4.441 43.930", "Ti -1.463 7.401 46.025", "N -2.930 2.959 46.090", "Ti 1.490 7.372 41.794", "N 0.006 2.959 41.908", "Ti 0.001 5.925 43.945", "N -1.462 1.478 43.949", "Ti -1.466 4.443 46.083", "N 2.943 5.920 46.103", "Ti 1.475 4.439 41.945", "N -5.866 5.920 41.825", "Ti 0.006 2.959 43.960", "N -1.460 10.361 43.933", "Ti -1.462 1.479 46.045", "N -2.930 8.881 46.090", "Ti 4.395 4.468 41.793", "N -2.930 5.920 41.757", "Ti -2.927 8.879 43.940", "N -4.397 4.439 43.918", "Ti -4.395 7.397 46.083", "N 0.006 8.881 46.082", "Ti -1.466 7.406 41.916", "N -2.927 2.955 41.802", "Ti -2.930 5.920 43.928", "N 1.473 7.402 43.933", "Ti -4.398 4.439 46.025", "N 0.006 5.921 46.092", "Ti 0.006 5.920 48.234", "N -1.462 1.479 48.194", "Ti -1.462 4.440 50.305", "N 2.943 5.920 50.356", "Ti -2.930 2.959 52.462", "N 1.475 4.440 52.470", "Ti 1.475 7.401 54.603", "N 0.007 2.959 54.603", "Ti 0.006 5.920 56.732", "N -1.462 1.478 56.732", "Ti 0.006 2.959 48.236", "N -1.461 10.361 48.196", "Ti -1.462 1.479 50.330", "N -2.930 8.881 50.353", "Ti 2.943 5.920 52.465", "N -4.398 7.401 52.465", "Ti 1.475 4.440 54.603", "N -5.866 5.920 54.603", "Ti 0.006 2.959 56.732", "N -1.462 10.362 56.732", "Ti -2.930 8.881 48.235", "N -4.398 4.440 48.183", "Ti -4.398 7.401 50.305", "N 0.007 8.881 50.352", "Ti -5.866 5.920 52.463", "N -1.462 7.401 52.470", "Ti -1.462 10.362 54.603", "N -2.930 5.920 54.603", "Ti -2.930 8.881 56.732", "N -4.398 4.439 56.732", "Ti -2.930 5.920 48.234", "N 1.474 7.402 48.197", "Ti -4.398 4.440 50.329", "N 0.006 5.920 50.353", "Ti 0.007 8.881 52.462", "N -1.462 4.440 52.465", "Ti -1.462 7.401 54.603", "N -2.930 2.959 54.603", "Ti -2.930 5.920 56.732", "N 1.475 7.401 56.732", "Ti -2.930 2.959 48.235", "N 1.475 4.440 48.194", "Ti 1.474 7.401 50.305", "N 0.007 2.959 50.356", "Ti 0.006 5.920 52.463", "N -1.462 1.479 52.470", "Ti -1.462 4.440 54.603", "N 2.943 5.920 54.603", "Ti -2.930 2.959 56.732", "N 1.475 4.439 56.732", "Ti 2.943 5.920 48.236", "N -4.397 7.400 48.196", "Ti 1.475 4.440 50.330", "N -5.866 5.920 50.353", "Ti 0.007 2.959 52.464", "N -1.461 10.362 52.465", "Ti -1.462 1.479 54.603", "N -2.930 8.881 54.603", "Ti 2.943 5.920 56.732", "N -4.398 7.400 56.732", "Ti -5.866 5.920 48.234", "N -1.462 7.401 48.183", "Ti -1.461 10.362 50.304", "N -2.930 5.920 50.352", "Ti -2.930 8.881 52.462", "N -4.398 4.440 52.470", "Ti -4.398 7.401 54.603", "N 0.007 8.881 54.603", "Ti -5.866 5.920 56.732", "N -1.462 7.401 56.732", "Ti 0.006 8.881 48.234", "N -1.463 4.440 48.196", "Ti -1.462 7.401 50.330", "N -2.930 2.959 50.353", "Ti -2.930 5.920 52.462", "N 1.475 7.401 52.465", "Ti -4.398 4.440 54.603", "N 0.007 5.920 54.603", "Ti 0.006 8.881 56.732", "N -1.462 4.439 56.732"], "doped": ["As -1.790 4.450 9.719", "As -4.232 7.402 10.150", "Ga 3.041 5.800 11.474", "As 1.421 4.545 12.850", "In -0.166 3.129 11.288", "As -1.402 7.287 12.835", "Ga -5.854 5.932 14.342", "As 4.381 4.553 15.755", "In -2.949 8.849 14.278", "As 1.484 7.281 15.800", "Ga -2.932 5.905 17.255", "As -4.412 4.547 18.712", "In -0.014 8.887 17.232", "As 4.409 7.276 18.714", "As 4.080 4.446 9.719", "As 1.642 7.404 10.149", "Ga -2.832 5.800 11.476", "As -4.452 4.545 12.851", "In -0.167 9.051 11.289", "As 4.471 7.287 12.834", "Ga 0.020 5.932 14.342", "As -1.491 4.552 15.755", "In 2.925 8.848 14.278", "As -4.390 7.281 15.800", "Ga 2.941 5.906 17.258", "As 1.460 4.548 18.716", "In -0.014 2.965 17.234", "As -1.464 7.275 18.711", "H -0.756 5.536 9.481", "H -3.301 8.143 9.228", "H -4.896 6.559 9.096", "H 5.113 5.532 9.476", "H 2.575 8.150 9.234", "H 0.983 6.566 9.089", "Ga -0.003 5.913 20.186", "As -1.477 4.547 21.649", "In 2.929 8.868 20.179", "As -4.406 7.270 21.654", "Ga 2.932 5.905 23.114", "As 1.464 4.543 24.581", "In -0.008 2.946 23.115", "As -1.475 7.269 24.594", "Ga 5.859 5.908 26.059", "As 4.391 4.545 27.532", "In 2.925 2.948 26.059", "As 1.464 7.260 27.524", "Ga -2.944 5.900 28.961", "As -4.397 4.536 30.430", "In -0.009 8.858 28.984", "As 4.387 7.260 30.491", "Ga -0.044 5.919 31.937", "In -2.957 2.962 31.945", "Ga -5.873 5.911 20.185", "As 4.400 4.544 21.646", "In -2.943 8.866 20.178", "As 1.463 7.274 21.654", "Ga -2.943 5.906 23.125", "As -4.413 4.544 24.595", "In -0.009 8.870 23.123", "As 4.398 7.267 24.582", "Ga -0.002 5.899 26.053", "As -1.464 4.530 27.520", "In 2.931 8.860 26.055", "As -4.424 7.276 27.526", "Ga 2.922 5.904 29.009", "As 1.457 4.548 30.494", "In -0.011 2.941 29.023", "As -1.489 7.256 30.435", "Ga -5.859 5.873 31.911", "In -2.933 8.845 31.928", "As -1.491 4.553 33.431", "As -4.417 7.249 33.382", "Ga 2.933 5.895 34.684", "As 1.577 4.530 36.184", "In -0.006 2.919 34.858", "As -1.507 7.180 36.455", "Ga -0.152 0.100 37.768", "S 4.513 4.528 39.166", "In 2.933 3.011 37.829", "As 1.282 7.287 39.172", "As -1.410 10.400 33.384", "As 1.395 7.317 33.396", "Ga -2.976 5.921 34.895", "As -4.398 4.620 36.467", "In -0.010 8.861 35.036", "As 4.282 7.244 36.201", "Ga 0.112 5.737 37.737", "As -0.854 3.887 39.140", "In 2.921 8.787 37.832", "As 0.828 1.980 39.152", "Ti -1.433 4.423 41.793", "N 2.952 5.919 41.863", "Ti -2.946 2.946 43.947", "N 1.479 4.443 43.935", "Ti 1.475 7.403 46.119", "N 0.008 2.961 46.100", "Ti -1.471 1.473 41.935", "N -2.922 8.892 41.785", "Ti 2.940 5.928 43.951", "N -4.394 7.402 43.929", "Ti 1.478 4.441 46.032", "N -5.865 5.921 46.093", "Ti 1.450 1.497 41.804", "N 0.003 8.896 41.865", "Ti -5.873 5.910 43.944", "N -1.462 7.403 43.918", "Ti -1.459 10.363 46.096", "N -2.928 5.922 46.084", "Ti -4.388 4.443 41.923", "N 0.014 5.924 41.842", "Ti 0.012 8.879 43.942", "N -1.462 4.443 43.928", "Ti -1.463 7.403 46.021", "N -2.930 2.960 46.091", "Ti 1.461 7.392 41.612", "N 0.008 2.964 41.920", "Ti 0.022 5.940 43.950", "N -1.461 1.480 43.937", "Ti -1.463 4.444 46.080", "N 2.944 5.923 46.092", "Ti 1.493 4.450 41.932", "N -5.867 5.919 41.820", "Ti 0.006 2.966 43.957", "N -1.460 10.364 43.920", "Ti -1.461 1.480 46.032", "N -2.927 8.884 46.090", "Ti 4.427 4.453 41.699", "N -2.924 5.919 41.757", "Ti -2.915 8.893 43.938", "N -4.394 4.443 43.922", "Ti -4.394 7.400 46.070", "N 0.009 8.882 46.087", "Ti -1.468 7.405 41.913", "N -2.938 2.949 41.809", "Ti -2.922 5.921 43.932", "N 1.477 7.403 43.946", "Ti -4.395 4.443 46.022", "N 0.009 5.924 46.093", "Ti 0.005 5.919 48.229", "N -1.461 1.480 48.191", "Ti -1.461 4.441 50.309", "N 2.944 5.921 50.352", "Ti -2.930 2.959 52.461", "N 1.475 4.440 52.473", "Ti 1.475 7.401 54.603", "N 0.007 2.959 54.603", "Ti 0.006 5.920 56.732", "N -1.462 1.478 56.732", "Ti 0.009 2.959 48.233", "N -1.461 10.363 48.201", "Ti -1.460 1.481 50.336", "N -2.929 8.882 50.349", "Ti 2.943 5.921 52.466", "N -4.398 7.401 52.466", "Ti 1.475 4.440 54.603", "N -5.866 5.920 54.603", "Ti 0.006 2.959 56.732", "N -1.462 10.362 56.732", "Ti -2.931 8.881 48.235", "N -4.397 4.440 48.186", "Ti -4.397 7.402 50.312", "N 0.007 8.882 50.351", "Ti -5.867 5.920 52.458", "N -1.462 7.401 52.473", "Ti -1.462 10.362 54.603", "N -2.930 5.920 54.603", "Ti -2.930 8.881 56.732", "N -4.398 4.439 56.732", "Ti -2.930 5.923 48.233", "N 1.476 7.402 48.212", "Ti -4.396 4.442 50.336", "N 0.007 5.921 50.350", "Ti 0.007 8.881 52.467", "N -1.461 4.440 52.466", "Ti -1.462 7.401 54.603", "N -2.930 2.959 54.603", "Ti -2.930 5.920 56.732", "N 1.475 7.401 56.732", "Ti -2.926 2.963 48.232", "N 1.476 4.442 48.192", "Ti 1.476 7.402 50.306", "N 0.007 2.960 50.353", "Ti 0.007 5.922 52.462", "N -1.461 1.479 52.473", "Ti -1.462 4.440 54.603", "N 2.943 5.920 54.603", "Ti -2.930 2.959 56.732", "N 1.475 4.439 56.732", "Ti 2.946 5.920 48.226", "N -4.396 7.401 48.196", "Ti 1.475 4.439 50.337", "N -5.865 5.921 50.349", "Ti 0.006 2.960 52.464", "N -1.461 10.362 52.466", "Ti -1.462 1.479 54.603", "N -2.930 8.881 54.603", "Ti 2.943 5.920 56.732", "N -4.398 7.400 56.732", "Ti -5.863 5.924 48.234", "N -1.460 7.403 48.186", "Ti -1.461 10.363 50.308", "N -2.929 5.921 50.350", "Ti -2.929 8.883 52.457", "N -4.398 4.441 52.473", "Ti -4.398 7.401 54.603", "N 0.007 8.881 54.603", "Ti -5.866 5.920 56.732", "N -1.462 7.401 56.732", "Ti 0.006 8.885 48.223", "N -1.461 4.442 48.198", "Ti -1.463 7.401 50.336", "N -2.929 2.960 50.351", "Ti -2.929 5.920 52.460", "N 1.475 7.401 52.465", "Ti -4.398 4.440 54.603", "N 0.007 5.920 54.603", "Ti 0.006 8.881 56.732", "N -1.462 4.439 56.732"]}, "notes_on_the_results": {"warnings": ["In r²SCAN the Fermi level of the clean and doped cells lies at or past a band edge of In₀.₅Ga₀.₅As. Carriers then limit the shift, which depends on the method's gap and the slab's thickness.", "In HSE06 the Fermi level of the clean and doped cells lies at or past a band edge of In₀.₅Ga₀.₅As. Carriers then limit the shift, which depends on the method's gap and the slab's thickness.", "In r²SCAN a site about halfway to the interior of In₀.₅Ga₀.₅As differs from the like site there by −0.13 eV, so that reference depends on its depth or its neighbours."]}, "run_times": ["r²SCAN relaxation in our DFT code, 20 runs (218 atoms): 475 to 1,025 s each on 32 vCPUs (AMD EPYC).", "search of the dopant's sites with the learned potential PET-MAD (218 atoms): 304 s on 16 vCPUs (AMD EPYC).", "r²SCAN single point in our DFT code, 10 runs (218 atoms): 621 to 819 s each on 32 vCPUs (AMD EPYC).", "run in our DFT code that needed a larger machine (218 atoms): 838 s on 32 vCPUs (AMD EPYC).", "r²SCAN single point in our DFT code, 5 runs (218 to 436 atoms): 755 to 2,039 s each on 60 vCPUs (Intel Xeon).", "HSE06 single point in our DFT code, 8 runs (218 atoms): 255 to 835 s each on 60 vCPUs (AMD EPYC, Intel Xeon).", "r²SCAN single point in our DFT code, 8 runs (218 atoms): 244 to 346 s each on 16 vCPUs (AMD EPYC).", "r²SCAN relaxation in our DFT code, 4 runs (436 atoms): 762 to 1,380 s each on 60 vCPUs (AMD EPYC, Intel Xeon).", "r²SCAN band edges of a bulk crystal in our DFT code, 2 runs (4 atoms): 7 to 10 s each on 16 vCPUs (AMD EPYC).", "HSE06 band edges of a bulk crystal in our DFT code (4 atoms): 16 s on 16 vCPUs (AMD EPYC)."]}